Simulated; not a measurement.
{"step": "Rh(hfac)(CO)2* → Rh(CO)2* + hfac*", "abbreviations": {"hfac": "hexafluoroacetylacetonate, C5HO2F6"}, "face": "Rh(111)", "about": "Part of a network of reactions for the thermal atomic layer deposition of Rh on itself. The slab was cut from the crystal at rev-vdW-DF2's lattice (a = 3.811 Å), and is 6.6 Å thick, with its lowest 50% of atoms held. In rev-vdW-DF2's tests of this slab with Cl, CO and an adatom, a finer k-mesh than the energies' moved an energy of adsorption by up to 0.01 eV (0.6%), a wider cell (where the site was the same) by 0.04 eV (2.1%), and more held layers by 0.06 eV (3.0%), where the percentages are of those energies' mean size. The clean slab has no moment in rev-vdW-DF2, but r²SCAN+rVV10 has a magnetic state that is 3 meV an atom lower, which isn't used.", "method": "Plane-wave PAW DFT in our DFT code. rev-vdW-DF2 made the structures and vibrations, from starts that learned potentials proposed, and r²SCAN+rVV10, optB88-vdW and RPBE are single points on those structures. optB88-vdW is close kin to rev-vdW-DF2, so their agreement shows little, and RPBE has no dispersion, so it binds large fragments too weakly. A star marks what is adsorbed. Each fragment is alone in its cell on a clean face, where a film that grows is crowded and rough. Energies are electronic, with no zero-point energy unless they say so. The slab is Rh100, with its lowest 50 atoms held, in a cell of 1.57 nm² by 25 Å, with a dipole correction. Its k-mesh is 2×2 shifted for structures and 3×3 for energies, which are extrapolated from a Gaussian smearing of 0.2 eV. Each energy had a search for lower electronic states. rev-vdW-DF2's also tested for a magnet, and the other methods have spin only where it found one. Wavenumbers are with the slab held still, so by the reduced mass the stretch of a bond to one of its atoms is too low, by up to about half where that atom is much the lighter. Reactants and products are each at their lowest found, and apart, from runs that aren't among those timed here. For a metal complex that any cycle doses, a whole silane, H2, O2, O3 and N2O, that is only among the forms in which it lands from the gas. Free molecules and solids were relaxed in rev-vdW-DF2 too, in cells and meshes of their own, and each method has one cutoff for them and the slab. Atoms count as bonded within 1.22 times the sum of their covalent radii plus 0.1 Å, and hollows of different stacking aren't told apart.", "search": "The learned potential PET-MAD began 32 scans, and refined the lowest, which it also tried at 24 other places. Another learned potential climbed from 32 copies of the lowest tops. DFT tried 3 of the lowest paths, and a lower one may exist. Moves between sites and conformers are taken to be faster than the step. One calculator jumped between all these structures, which is the likely cause of any warning on its trajectory's energy.", "known_errors": ["Against 15 barriers of small molecules on Ru, Rh, Ir and NiAl, derived from measurements (three are those of functionals that match molecular beams, one of them RPBE), the mean absolute error was 0.41 eV (46% of the mean size) in rev-vdW-DF2, 0.50 (55%) in r²SCAN+rVV10, 0.35 (39%) in optB88-vdW and 0.16 (18%) in RPBE. On average rev-vdW-DF2 put the 7 from the gas 0.56 eV (77%) too low, the 5 splittings on the surface 0.29 eV (31%) too low and the 3 recombinations 0.28 eV (22%) too high. In rev-vdW-DF2, 29 differences between them of over 0.2 eV (0.87 on average) were 58% off, and 86% had the right sign. So rev-vdW-DF2 missed our pass mark (0.2 eV and 25%, with differences under 50% off and 85% right in sign). RPBE met it. Trends between faces are barely tested. No measured case had a halogen, a precursor or a large ligand, or was on Mo or a silicide.", "In all 26 whole reactions that were checked against tabulated enthalpies (of metal halides, carbonyls and RuO₄), all four methods put the way from the gaseous precursor to the film too far uphill, by a mean 1.6 to 1.9 eV a molecule (47% to 57% of the mean size). Their spread doesn't show this error, and how it's shared among the steps is unknown.", "A random 162 steps were searched again on PET-MAD alone, about three times as hard and from another seed. In rev-vdW-DF2 its top was over 0.1 eV lower (about 14% of a typical barrier) in 24, and that much higher in 11. Only 10 of the lower ones were converged saddles that lead to the products, and those were at most 0.5 eV lower.", "As a test of the program alone, VASP made r²SCAN+rVV10 single points on the same structures for 1099 steps of smaller fragments without spin. Its barriers differed from our DFT code's by a mean 0.004 eV (0.6% of their mean size), and by at most 0.03."], "outcome": "The top is a saddle that was converged on DFT's forces, with a negative curvature along its mode. DFT relaxations from its two sides gave the structures before and after it. Those could stop at 0.05 eV/Å, so either may be a shelf and no true minimum.", "top_above_the_reactants_eV": {"rev-vdW-DF2": 0.87, "r²SCAN+rVV10": 0.89, "optB88-vdW": 0.9, "RPBE": 0.88, "range": "0.03 eV, 3% of their mean size (0.03 eV without RPBE)"}, "top_above_the_free_molecule_eV": {"rev-vdW-DF2": -2.52, "r²SCAN+rVV10": -3.37, "optB88-vdW": -2.52, "RPBE": 0.47, "range": "3.84 eV, 173% of their mean size (0.85 eV without RPBE)", "signs": "differ, but only by RPBE's"}, "reaction_energy_eV": {"rev-vdW-DF2": 0.13, "r²SCAN+rVV10": 0.09, "optB88-vdW": 0.23, "RPBE": 0.11, "range": "0.14 eV, 100% of their mean size (0.14 eV without RPBE)", "signs": "agree"}, "rates": {"about": "By transition-state theory, at kT/h over the highest in free energy of the top and the two sides, with no tunnelling, diffusion or count of equivalent paths. Where two fragments meet, a constant is per site, and is to be multiplied by both coverages. The adsorbate's atoms vibrate harmonically on a rigid slab, with imaginary modes and those under 50 cm⁻¹ raised to that, which understates the entropy of what is loosely bound.", "°C": [200, 300, 400], "forward": {"rev-vdW-DF2_zero_point_change_to_the_top_eV": -0.04, "rev-vdW-DF2_prefactor_over_the_top_at_300_°C_per_s": "6.2e+12", "log10_rate_constant_per_s": {"rev-vdW-DF2": [3.9, 5.5, 6.6], "r²SCAN+rVV10": [3.7, 5.3, 6.4], "optB88-vdW": [3.6, 5.2, 6.4], "RPBE": [3.8, 5.4, 6.5], "range": [0.3, 0.3, 0.2], "range_without_RPBE": [0.3, 0.3, 0.2]}}, "backward": {"rev-vdW-DF2_zero_point_change_to_the_top_eV": -0.01, "rev-vdW-DF2_prefactor_over_the_top_at_300_°C_per_s": "9.5e+12", "log10_rate_constant_per_s": {"rev-vdW-DF2": [5.3, 6.7, 7.6], "r²SCAN+rVV10": [4.6, 6.1, 7.2], "optB88-vdW": [6.0, 7.3, 8.2], "RPBE": [4.9, 6.3, 7.3], "range": [1.4, 1.2, 1.0], "range_without_RPBE": [1.4, 1.2, 1.0]}}, "from_the_gas": {"about": "Of an ideal gas that is trapped at every collision, and then either leaves or takes this step, on 15 sites a nm².", "collisions_per_site_and_s_at_10_Pa": [4200.0, 3800.0, 3500.0], "log10_chance_per_collision": {"rev-vdW-DF2": [0.0, 0.0, 0.0], "r²SCAN+rVV10": [0.0, 0.0, 0.0], "optB88-vdW": [0.0, 0.0, 0.0], "RPBE": [-11.4, -10.5, -9.9], "range": [11.4, 10.5, 9.9], "range_without_RPBE": [0.0, 0.0, 0.0]}}}, "in_rev-vdW-DF2": {"apart": {"Rh(hfac)(CO)2*": "Rh to 3 Rh; C to 1 Rh (×5); O to 1 Rh", "Rh(CO)2*": "Rh to 3 Rh; C to 1 Rh; C to 3 Rh", "hfac*": "O to 1 Rh; C to 1 Rh (×3); O to 2 Rh"}, "along_the_path": {"before": {"eV_against_the_top_on_the_structures_mesh": -0.86, "parting_Rh1–O6_Å": 2.09, "bonded": "Rh to 3 Rh; C to 1 Rh (×5); O to 1 Rh"}, "top": {"eV_against_the_top_on_the_structures_mesh": 0.0, "parting_Rh1–O6_Å": 2.37, "bonded": "Rh to 3 Rh; C to 1 Rh (×4); C to 2 Rh; O to 1 Rh (×2)"}, "after": {"eV_against_the_top_on_the_structures_mesh": -0.33, "parting_Rh1–O6_Å": 3.44, "bonded": "Rh to 3 Rh; C to 1 Rh (×5); O to 1 Rh (×2)"}}, "at_the_top": {"bonds_to_the_slab_Å": {"Rh1–Rh(s)": [2.57, 2.66, 2.83], "C2–Rh(s)": [1.95], "C4–Rh(s)": [2.08, 2.47], "O6–Rh(s)": [2.12], "C7–Rh(s)": [2.15], "C8–Rh(s)": [2.17], "C10–Rh(s)": [2.2], "O11–Rh(s)": [2.1]}, "own_bonds_Å": {"Rh1–C2": 1.99, "C2–O3": 1.18, "Rh1–C4": 2.01, "C4–O5": 1.2, "Rh1–O6": 2.37, "O6–C7": 1.36, "C7–C8": 1.47, "C8–C10": 1.45, "C10–O11": 1.34, "C10–C12": 1.54, "C12–F13": 1.35, "C12–F14": 1.35, "C12–F15": 1.36, "C7–C16": 1.54, "C16–F17": 1.36, "C16–F18": 1.35, "C16–F19": 1.35}, "bader_charge_e": -1.22, "bader_charges_e": {"Rh1": 0.47, "C2": 0.86, "O3": -1.07, "C4": 0.75, "O5": -1.06, "O6": -1.0, "C7": 0.53, "C8": -0.08, "C10": 0.61, "O11": -1.01, "C12": 1.74, "F13": -0.64, "F14": -0.61, "F15": -0.64, "C16": 1.74, "F17": -0.61, "F18": -0.64, "F19": -0.64}, "work_function_eV": {"clean": 5.42, "with_it": 5.76}, "d_band_centre_of_the_bonded_atoms_when_clean_eV": -1.77, "largest_move_of_a_slab_atom_Å": 0.2, "wavenumbers_cm-1": "34i 46 52 57 60 61 66 74 82 90 102 156 165 183 187 199 207 230 236 282 301 307 330 350 354 391 400 410 433 438 451 485 491 508 544 559 608 631 675 718 767 798 889 971 1001 1059 1068 1091 1100 1158 1193 1198 1255 1386 1683 1807 3059", "structure_Å": "Rh1 0.00 0.00 2.15; C2 0.41 1.94 2.02; O3 0.63 2.68 2.92; C4 -1.95 0.42 1.92; O5 -2.71 0.18 2.80; O6 2.36 -0.13 1.92; C7 3.49 -0.88 2.07; C8 3.35 -2.34 2.18; H9 4.22 -2.84 2.63; C10 2.13 -3.11 2.21; O11 0.87 -2.66 2.08; C12 2.19 -4.38 3.08; F13 3.41 -4.96 3.10; F14 1.88 -4.04 4.36; F15 1.29 -5.32 2.69; C16 4.41 -0.27 3.14; F17 3.83 -0.38 4.36; F18 4.64 1.05 2.93; F19 5.61 -0.89 3.20; Rh(s) 1.68 -0.71 -0.01; Rh(s) 0.34 1.65 0.09; Rh(s) -1.08 -0.82 -0.03; Rh(s) -2.37 1.52 0.20; Rh(s) 4.37 -0.79 0.11; Rh(s) 3.01 -3.16 0.19; Rh(s) 0.32 -3.10 0.10"}}, "notes": ["Whatever has over nine atoms other than H is in a wider cell than the rest. Each energy is taken against its own cell's clean slab."], "notes_on_the_results": {"doubts": ["Rh(CO)2* has a ligand that touches its Rh only by another atom than the usual C, which is 2.59 Å away."]}, "run_times": ["a search for a fragment's poses with the learned potential PET-MAD (119 atoms): 3,265 s on 16 vCPUs (Intel Xeon).", "a search for a step's saddles with the learned potential PET-MAD (119 atoms): 2,594 s on 16 vCPUs (AMD EPYC).", "rev-vdW-DF2 search for a saddle and its ends in our DFT code, with the learned potential PET-MAD choosing the steps (119 atoms): 6,186 s on 16 vCPUs (Intel Xeon).", "rev-vdW-DF2 relaxation of a slab in our DFT code (100 atoms): 59 s on 16 vCPUs (AMD EPYC).", "rev-vdW-DF2 single point on a slab in our DFT code, with a search for lower electronic states, 3 runs (100 to 119 atoms): 37 to 3,172 s each on 16 vCPUs (AMD EPYC, Intel Xeon).", "r²SCAN+rVV10 single point on a slab in our DFT code, with a search for lower electronic states, 2 runs (100 to 119 atoms): 352 to 1,441 s each on 16 vCPUs (AMD EPYC, Intel Xeon).", "optB88-vdW single point on a slab in our DFT code, with a search for lower electronic states, 2 runs (100 to 119 atoms): 75 to 268 s each on 16 vCPUs (AMD EPYC, Intel Xeon).", "RPBE single point on a slab in our DFT code, with a search for lower electronic states, 2 runs (100 to 119 atoms): 57 to 96 s each on 16 vCPUs (AMD EPYC, Intel Xeon).", "searches for saddles and their ends with a learned potential, and not DFT (119 atoms): 24 s on one shared H100.", "rev-vdW-DF2 force constants of an adsorbate by finite differences in our DFT code, 4 runs (119 atoms): 818 to 1,895 s each on 16 vCPUs (AMD EPYC)."]}